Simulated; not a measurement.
{"formula": "Ba2VO4", "space_group": "Pnma", "property": "refractive index and optical absorption", "method": {"name": "r²SCAN+U by independent particles, moved to HSE06's gap, without excitons, local fields, phonons or spin–orbit coupling", "program": "dft", "known_error": "We have no test on magnets, and in our tests on 54 other crystals with direct gaps over 1.2 eV, it missed the refractive index measured below the gap by 3% on average."}, "notes": ["The onsets share the error of HSE06's gap. In our tests on seven magnetic oxides of Ti or V, HSE06's gap was 0.9 to 2.2 eV wider than the measured one.", "Coordinates of k are in the reciprocal axes of the conventional cell.", "The remaining notes are on the crystal's structure and ground state.", "r²SCAN+U can choose the wrong magnetic order, or give one to a crystal that really has none.", "A U can give moments to a compound with one d electron that really has none, as it does the metal SrVO₃, and VO₂, whose ions really pair."], "caution": "Some of these results are doubtful; see the notes after them.", "values": {"refractive_index_at_long_wavelengths": 1.94, "electronic_permittivity": 3.75, "refractive_index_at_589_nm": 1.99, "refractive_index_at_589_nm_by_polarisation": {"along a": 2.01, "along b": 1.98, "along c": 1.98}, "birefringence_at_long_wavelengths": 0.046, "birefringence_at_589_nm": 0.037, "abbe_number": null, "onset_of_direct_absorption_at_1_per_μm_eV": 2.58, "onset_above_band_gap_eV": 0.07, "onset_of_direct_absorption_at_10_per_μm_eV": 5.97, "direct_absorption_at_589_nm_per_μm": 0, "efficiency_of_an_ideal_solar_cell_0.5_μm_thick_by_direct_absorption_percent": 7.6}, "structure": {"cell": {"a": 7.691, "b": 5.982, "c": 10.444}, "sites": [["Ba", "4c", 0.0007, 0.25, 0.1958], ["Ba", "4c", 0.152, 0.25, 0.5735], ["V", "4c", 0.2175, 0.25, 0.9209], ["O", "4c", 0.3225, 0.25, 0.0767], ["O", "4c", 0.4867, 0.25, 0.589], ["O", "8d", 0.2033, 0.0031, 0.3539]], "relaxed_in": "r²SCAN+U (U = 1 eV on V)", "starting_structure": "a guess, made by putting other elements into another crystal's structure, and relaxing or resizing it with learned potentials"}, "ground_state": {"method": "r²SCAN+U", "program": "dft", "energy_above_hull_meV_per_atom": 6, "magnetic_order": "ferromagnetic", "kind_of_order_is_decided_in_this_method": false}, "notes_on_the_results": {"notes": ["Every transition is moved up by 1.53 eV, which makes the least direct gap 2.55 eV, as in HSE06. The band gap in HSE06 is 2.51 eV, and without phonons nothing is absorbed between the two.", "The transition across r²SCAN+U's least direct gap, at a point near k = (0, 0.06, 0.25), is forbidden or nearly so: its Kane energy 2|p|²/m is under 0.01 eV. No transition at that point up to 3.0 eV higher has a mean Kane energy of 1 eV.", "The polarisations' onsets lie close together: their spread, from where one reaches 1 per μm to where all do, is 0.08 eV.", "Up to 10 eV, the mean ε₂, smoothed, has peaks of 0.46 at 2.7 eV, 0.76 at 3.8 eV, 1.5 at 6.1 eV and 6.2 at 8.8 eV.", "The mean index rises by 0.1099 from 656 to 486 nm, for an Abbe number of 9.0, which doesn't count, since the crystal absorbs at or near those wavelengths.", "Sunlight (AM1.5G) offers 6.0 mA/cm² above the band gap of 2.51 eV, of which a film 500 nm thick on a mirror, with no reflection at its front, absorbs 3.7. With only the radiative loss of a perfect absorber with that gap, a film's efficiency would be 7.6%. That is as uncertain as the absorption near the edge.", "The shift exceeds the gap that it corrects, so the strength of the absorption near the edge is uncertain. Where that absorption is strong, the index is uncertain too, even at long wavelengths. In a magnet one shift for all transitions is crude, and those within an ion's own shell, which colour many such crystals, are missing.", "The remaining notes are on the crystal's structure and ground state.", "The crystal lies 6 meV per atom above another structure of this formula, one from the Materials Project in space group P2_1/c.", "The lowest calculated mixture of competing phases rests on the fitted energy of V, with which that metal's compounds are usually off by 0.1 eV for each of its atoms, and seldom by over 0.3. Alloys and other metal-rich compounds of V are left out in r²SCAN+U, and one of them might lower the mixture.", "The magnetic order is undecided, since the lowest states are too close to rank with confidence.", "The gap depends on the order: in r²SCAN+U and on the same k-points, another state, with opposed spins and no net moment, has a gap that is 0.12 eV wider."]}, "run_times": {"this_property": ["HSE06 single point with band energies (28 atoms, 18 k-points, bands at 9 k-points, spin-polarised): 2.4 min on 16 vCPUs (AMD EPYC).", "r²SCAN+U single point with independent-particle optics, 2 runs (28 atoms, 80 k-points, spin-polarised): 1.8 min (1 k-point for the optics, 98 empty bands) and 29 min (157 empty bands) on 16 vCPUs (AMD EPYC).", "Together these used 8.8 vCPU-hours."]}}